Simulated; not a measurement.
{"formula": "LaAs2P3", "space_group": "P2_1/m", "property": "optical response and colour of a metal", "method": {"name": "r²SCAN", "program": "dft", "known_error": "In our tests on 21 metals, its reflectance near 633 nm missed the measured one by 4 percentage points in the median, but by 19 to 28 in copper, TiN and AuAl₂, and in an earlier test by 38 in VN."}, "notes": ["The spectrum is that of independent particles, without local fields or spin–orbit coupling. The free electrons' damping isn't calculated, but taken as 0.1 eV. The transitions between bands are smeared by 0.1 eV, and their lifetimes, which would smooth peaks and dips, are left out.", "A reflectance is a flat surface's at normal incidence, and the colour is that of its mirror reflection in daylight. They and ε are means over polarisations. The film is free-standing and has that mean ε, and the sunlight is AM1.5G. The sphere is far smaller than the wavelength, and a value for a range is a mean over photon energy.", "r²SCAN misplaces the f levels of La, so the transitions from or to them are unreliable."], "caution": "The crystal's structure or ground state is in some doubt; see the notes after the results.", "values": {"unscreened_plasma_energy_of_free_electrons_eV": null, "polarisation_of_plasmon_and_onset": "none, as they are those of the mean ε", "lowest_plasmon_eV": null, "interband_onset_eV": 0.76, "reflectance_percent": {"450 nm": 42, "550 nm": 42, "633 nm": 42, "650 nm": 42}, "permittivity_at_633_nm": {"ε1": 18, "ε2": 9.6}, "interband_ε2": {"0.5 eV": 0.49, "0.75 eV": 0.98, "1 eV": 1.6, "1.25 eV": 2.9, "1.5 eV": 4.8, "2 eV": 10, "3 eV": 14, "5 eV": 14}, "colour_CIELAB": {"L*": 71, "a*": 1, "b*": 0, "C*": 1}, "sunlight_absorbed_by_an_opaque_piece_percent": 60, "daylight_through_a_10_nm_film_percent": 31, "width_of_hyperbolic_range_eV": 0.0, "absorption_of_a_small_sphere_in_water_um2_per_um3": {"400 to 700 nm": 6.8, "700 to 1350 nm": 1.2}, "mean_interband_ε2_from_800_to_2500_nm": 2.1}, "structure": {"cell": {"a": 4.967, "b": 9.854, "c": 5.771, "beta": 107.26}, "sites": [["La", "2e", 0.0807, 0.25, 0.3861], ["As", "4f", 0.2785, 0.5517, 0.3778], ["P", "2e", 0.2837, 0.25, 0.9325], ["P", "4f", 0.3841, 0.593, 0.0219]], "relaxed_in": "r²SCAN", "starting_structure": "a calculated one, made by putting other elements into a structure from the Materials Project or the Crystallography Open Database and relaxing it with the learned potential PET-OMat"}, "ground_state": {"method": "r²SCAN", "program": "dft", "energy_above_hull_meV_per_atom": 11, "magnetic_order": "none"}, "notes_on_the_results": {"notes": ["In this method it is a semimetal, whose few free carriers depend on how the Fermi level is smeared. Their plasma energy comes out about 0.6 eV (0.7 along b, 0.6 nearly perpendicular to the bc plane and 0.4 at 7° from c), which is too rough to count as a value, and the plasmon gets none either.", "Up to 8 eV, the mean ε₂ of the transitions between bands has a local peak of 16 at 3.4 eV. It first reaches 1 at 0.76 eV.", "The absorption of a small sphere of it in water has no strong, clear peak between 0.5 and 5 eV, but rises to 36 μm² per μm³ by 5 eV. The sphere's plasmon needs ε₁ near −3.5 and a small ε₂.", "From 4.87 eV to 5.19 eV, ε₁ is negative for one polarisation and positive for another, and that is the widest of several such stretches. But to count as hyperbolic it has to be larger in size than ε₂ in both, and no such range is 0.05 eV wide. Within that stretch it comes nearest at 5.04 eV, where ε is −1.2 + 14i at 4° from c and 0.85 + 11i nearly perpendicular to the bc plane.", "The remaining notes are on the crystal's structure and ground state.", "The ground state's bands, in r²SCAN, touch or overlap only slightly, and that functional can close a real gap."]}, "run_times": {"this_property": ["r²SCAN single point with independent-particle optics (12 atoms, 240 k-points, 100 empty bands): 18 min on 16 vCPUs (AMD EPYC)."]}}